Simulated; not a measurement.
{"formula": "Ag2S3", "space_group": "Fdd2", "property": "band gap", "method": {"name": "HSE06, without phonons or spin–orbit coupling, but for the values that name the coupling", "program": "dft", "known_error": "In our tests on 80 compounds of Cu or Ag, HSE06 missed the measured gap by 0.35 eV on average, and was usually too narrow."}, "notes": ["HSE06's band edges were sought on its k-mesh, at points where the ground state's bands lie at or near their edges, and where its own levels pointed to a narrower gap. So a place that symmetry doesn't fix is usually taken from those bands, and is only rough.", "Coordinates of k are in the reciprocal axes of the conventional cell."], "values": {"band_gap_eV": 1.71, "gap_type": "indirect", "valence_top_at": "Γ", "conduction_bottom_at": "near k = (0, 0, 0.15)", "least_direct_gap_eV": 1.76, "least_direct_gap_at": "Γ", "band_gap_with_spin_orbit_eV": 1.71}, "structure": {"cell": {"a": 12.162, "b": 16.744, "c": 4.385}, "sites": [["Ag", "16b", 0.049, 0.2071, 0], ["S", "8a", 0, 0, 0.3305], ["S", "16b", 0.1077, 0.0624, 0.0461]], "relaxed_in": "r²SCAN+rVV10", "starting_structure": "a calculated one from the Alexandria database"}, "ground_state": {"method": "r²SCAN+rVV10", "program": "dft", "energy_above_hull_meV_per_atom": 113, "band_gap_eV": 0.97, "magnetic_order": "none"}, "notes_on_the_results": {"notes": ["At their nearest, the two edges' k-points lie 0.22 Å⁻¹ apart.", "Spin–orbit coupling doesn't change the gap in r²SCAN on this structure, and so is taken not to change HSE06's."]}, "run_times": {"this_property": ["HSE06 single point with band energies (10 atoms, 81 k-points, bands at 3 k-points): 48 s on 16 vCPUs (AMD EPYC).", "r²SCAN single point, 2 runs (10 atoms): 8 s (48 k-points) and 15 s (180 k-points) on 4 vCPUs (AMD EPYC).", "r²SCAN single point with band energies, 4 runs (10 atoms, 48 k-points): from 8 s (bands at 17 k-points) to 19 s (bands at 60 k-points) on 4 vCPUs (AMD EPYC), summing to 46 s.", "r²SCAN+SOC single point with band energies (10 atoms, 48 k-points, with a search for the band edges over many further k-points): 28 s on 16 vCPUs (AMD EPYC).", "Together these used 25 vCPU-minutes.", "Of these, the runs added for a study of the band edges with spin–orbit coupling (methods run: r²SCAN, r²SCAN+SOC) used 12 vCPU-minutes.", "A calculation may also rest on runs that weren't added for it."]}}